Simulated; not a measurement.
{"formula": "Au4ZnIn2Sn3", "space_group": "P3m1", "property": "Bader charges", "method": {"name": "r²SCAN, with Bader's analysis of the density", "program": "our DFT code", "known_error": "In our tests on over 100 crystals, our DFT code's and VASP's mean charges of an element differed by 0.01 e in the median, and by about 0.3 e at most, in perchlorates, where our DFT code's match a calculation with all the electrons."}, "notes": ["Sites are numbered by element in the order of the structure's list, and are given only where an element's atoms differ by 0.05 e or more.", "A Bader charge is not an oxidation state: in a salt it's usually smaller, and in an alloy it also counts how the atoms share the space.", "Our own script averages the atoms' charges, and gives any maximum of the density on a bond between two like atoms of a non-metal or metalloid to those atoms.", "Electrons between the atoms, as in an electride, count as an atom's unless the density has a maximum there.", "The values leave out spin–orbit coupling."], "structure": {"cell": {"a": 4.44, "c": 13.272}, "sites": [["Au", "1a", 0, 0, 0], ["Au", "1a", 0, 0, 0.2142], ["Au", "1b", "1/3", "2/3", 0.494], ["Au", "1b", "1/3", "2/3", 0.7062], ["Zn", "1a", 0, 0, 0.4189], ["In", "1b", "1/3", "2/3", 0.2919], ["In", "1b", "1/3", "2/3", 0.9235], ["Sn", "1a", 0, 0, 0.7829], ["Sn", "1c", "2/3", "1/3", 0.11], ["Sn", "1c", "2/3", "1/3", 0.5831]], "relaxed_in": "r²SCAN", "starting_structure": "a calculated one, made by putting other elements into a structure from the Materials Project or the Crystallography Open Database and relaxing it with the learned potential PET-OMat"}, "values": {"mean_charges_e": {"Au": -0.9, "Zn": 0.46, "In": 0.67, "Sn": 0.6}, "charges_of_unlike_sites_e": {"Au1": -0.9, "Au2": -0.94, "Au3": -0.93, "Au4": -0.85, "In1": 0.7, "In2": 0.64, "Sn1": 0.56, "Sn2": 0.6, "Sn3": 0.65}, "mean_basin_volumes_Å3": {"Au": 24.9, "Zn": 16.3, "In": 20.9, "Sn": 22.9}}, "ground_state": {"method": "r²SCAN", "program": "our DFT code", "energy_above_hull_meV_per_atom": 23, "magnetic_order": "none"}, "run_times": {"this_property": ["Our DFT code, r²SCAN single point with Bader charges (10 atoms, 484 k-points): 47 s on 4 vCPUs (AMD EPYC)."]}}